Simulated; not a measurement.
{"formula": "Cs3Ag2PbBr9", "space_group": "P-3m1", "property": "orbital make-up of the electronic states", "method": {"name": "r²SCAN+rVV10, with Löwdin's projections of the states", "program": "our DFT code", "known_error": "In our tests on 61 crystals, our DFT code and VASP agreed within 0.05 eV on a centre and 1 point on a share nine times in ten, but another choice of orbitals often changes a share by 10 to 60% of itself, and typically moves a centre by 0.1 eV, or by 0.3 for an early metal's d and 0.7 for a metal's p."}, "notes": ["Our DFT code projects the states on free atoms' orbitals, made orthogonal by Löwdin's method, and our own script averages over energy, so counts and shares are approximate.", "A shell's centre is the mean energy of the middle 80% of its filled states, over all its element's atoms, and its marks are the means around their 10% and 90% points. Its count includes its share of the bonds, so a formally empty shell has one too.", "Energies are from the Fermi level, and states are counted down to −12 eV, or −17 for Cs 5p, Pb 6s, Pb 6p and Br 4p. A shell may have gaps between its marks, so its centre is a mean and needn't be a level. Weight in a distant band can pull a mark far out, and the centre too.", "Densities of states are of both spins, and are converged to about 5%, except beside narrow peaks and in dips. Those at the Fermi level are averaged over about 0.1 eV, so beside a steep edge they take in its tail.", "The empty d shell of Cs isn't projected on, though those of Ca, Sr and Ba are. So the other atoms' figures take in part of that weight, and can read up to about a fifth higher than they would beside one of those three.", "The rest of the states lies in shells that aren't named, such as most elements' outer s, or in no orbital, as between the atoms. Most metals' empty p shells aren't projected on, so their neighbours' counts and shares take in part of that weight.", "These states are calculated without spin–orbit coupling, which would split Br 4p, Cs 5p and Pb 6p."], "caution": "The crystal's structure or ground state is in some doubt; see the notes after the results.", "values": {"filled_shells": {"Cs 5p": {"electrons_per_atom": 6.0, "centre_eV": -7.36, "lower_mark_eV": -7.4, "upper_mark_eV": -7.3}, "Ag 4d": {"electrons_per_atom": 9.7, "centre_eV": -3.44, "lower_mark_eV": -4.5, "upper_mark_eV": -1.5}, "Pb 6s": {"electrons_per_atom": 1.8, "centre_eV": -7.32, "lower_mark_eV": -10.2, "upper_mark_eV": -1.5}, "Pb 6p": {"electrons_per_atom": 1.6, "centre_eV": null, "lower_mark_eV": null, "upper_mark_eV": -1.5}, "Br 4p": {"electrons_per_atom": 5.5, "centre_eV": -2.07, "lower_mark_eV": -4.2, "upper_mark_eV": -1.0}}, "states_at_the_fermi_level_per_eV_per_atom": 0.34, "mean_states_per_eV_per_atom_in_ranges_from_the_fermi_level": {"−1.5 to 0 eV": 0.83, "−0.3 to 0 eV": 0.36, "0 to 0.3 eV": 0.28, "0 to 1.5 eV": 0.089}, "shares_at_the_fermi_level_percent": {"Br 4p": 65, "Ag 4d": 25, "Pb 6s": 4, "Pb 6p": 2, "the rest": 4}, "states_at_the_fermi_level_per_eV_per_atom_of_its_element": {"Ag 4d": 0.64, "Pb 6s": 0.21, "Pb 6p": 0.099, "Br 4p": 0.37}}, "structure": {"cell": {"a": 7.783, "c": 9.57}, "sites": [["Cs", "1a", 0, 0, 0], ["Cs", "2d", "1/3", "2/3", 0.3233], ["Ag", "2d", "1/3", "2/3", 0.8446], ["Pb", "1b", 0, 0, 0.5], ["Br", "3e", 0.5, 0, 0], ["Br", "6i", 0.1722, 0.8278, 0.6712]], "relaxed_in": "r²SCAN+rVV10", "starting_structure": "a calculated one from the Alexandria database"}, "ground_state": {"method": "r²SCAN+rVV10", "program": "our DFT code", "energy_above_hull_meV_per_atom": 18, "magnetic_order": "none"}, "notes_on_the_results": {"notes": ["Part of Pb 6p lies far down, among the s bands, which pull its lower mark down to −14.6 eV, and can pull its centre too, which comes out at −5.37 eV, so neither is given as a value.", "Within 1.5 eV of the Fermi level the density of states, per eV and atom and averaged over about 0.1 eV, is highest (2.40) at the lower end of that range. Within 1.5 eV of the Fermi level it is lowest (0.000) at the upper end of that range.", "The remaining notes are on the crystal's structure and ground state.", "The ground state's Fermi level lies about 0.9 eV below a gap of about 2.0 eV, with 2 holes between them for every 15 atoms.", "In our runs, under 1% of the halogen-rich crystals that began from a measured structure were metals without moments. So the real crystal may distort, split its valences or take moments, and have a gap, though HSE06 seldom opened one in such a metal's own structure."]}, "run_times": {"this_property": ["Our DFT code, r²SCAN+rVV10 single point with density of states (15 atoms, 144 k-points, 700-point k-mesh for the density of states): 51 s on 16 vCPUs (Intel Xeon)."]}}